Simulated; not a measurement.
{"material": "amorphous SiO₂/largely crystalline HfO₂ with an oxide layer of 50% Al and 50% Po", "family": "dipole layers between amorphous silica and largely crystalline hafnia", "design": {"dopant": "Al", "codopant": "Po", "share": 50}, "added_cations_1e14_per_cm2": {"Al": 3.63, "Po": 3.63}, "method": "Learned potentials made this structure. NEP89 quenched the two films, and PET-MAD relaxed them, and then, with every mass set to 25 u, melted the middle of the stack at 5000 K, held it at 3200 K for 4.5 ps, cooled it to 1400 K in 9 ps and then to 100 K, and relaxed it. r²SCAN at 500 eV (PAW, Γ point, dipole correction) then relaxed it for up to 12 steps, towards 0.12 eV/Å. Atoms tagged 0 stayed where the potentials put them, and those tagged 2 moved as one body. The undoped stacks' and crystalline oxides' values were calculated beforehand in the DFT code, with the same PAW files. A threshold shift is the vacuum step of a blank, which is the same stack with a layer of HfO₂, less this stack's.", "check_against_measurements": "This method missed its check: for six elements, differences between mean shifts were 0.32 V off, where 0.25 was allowed and predicting no change gives 0.44. That supports a large change's direction, and not its size. The other quantities are unchecked. Measured with Al alone, in other stacks: +40 mV for each 10¹⁴/cm² (Suarez-Segovia et al., IEEE Electron Device Letters), and +0.12 V for 0.56 nm of its oxide (Zheng et al., IEEE Transactions on Electron Devices, 2022). No measured shift was compared for Po.", "limits": "There is no silicon channel, gate metal or fixed charge, and the layer was put at the interface by hand. The potentials have no explicit long-range electrostatics. PET-MAD's energies favour large dipoles more than r²SCAN's do, so it probably exaggerates differences between layers. The slab's free faces can set its gap. The melt's height is fixed by an assumed volume for each oxide, which the added thickness mostly repeats.", "note": "This is one small glass. Its step scatters from glass to glass by 0.6 to 1.2 V, depending on the layer, so only the mean of many is a prediction. A state's shares are as the DFT code divides it among the atoms, and another division would give other shares.", "zero_of_the_shifts": "The blank only adds HfO₂ to HfO₂, which should shift nothing, yet its vacuum step lies 0.26 ± 0.05 V from that of the stack with no layer, for an unknown cause. So the zero of these shifts is unsure by about that much, and those from the blank were mostly more negative than the measured ones.", "threshold_shift_of_all_cells_V": {"mean": -0.625, "standard_error": 0.078, "cells": 123, "mean_from_the_stack_with_no_layer": -0.358}, "r2SCAN": {"vacuum_step_hafnia_less_silica_eV": -1.203, "slab_gap_eV": 3.792, "highest_filled_state_shares": {"O": 0.95, "Si": 0.0, "Hf": 0.03, "Al": 0.01, "Po": 0.01}, "lowest_empty_state_shares": {"O": 0.49, "Si": 0.02, "Hf": 0.02, "Al": 0.01, "Po": 0.47}, "threshold_shift_V": -0.148, "largest_force_left_eV_per_angstrom": 0.071, "dopants": {"Al": {"effective_coordination_number": 4.62, "oxygen_bond_angstrom": 1.822, "share_of_its_oxygens_on_Si": 0.0, "share_of_its_oxygens_on_Hf": 0.76}, "Po": {"effective_coordination_number": 3.47, "oxygen_bond_angstrom": 2.054, "share_of_its_oxygens_on_Si": 0.25, "share_of_its_oxygens_on_Hf": 0.25}}, "Si_O_Si_bridges": 46, "oxygens_on_one_Si": 4, "O_O_bonds": 0}, "structure_from_the_learned_potentials": {"cell_angstrom": [10.5, 10.5, 29.0], "elements": "O O O O Si O O Si O Si O Si O O O O O Si Si O O Si Si Si O Si O O O Si O O O Si Si O O O Si O Si O O Si O Si O O Si O O O O O Si O O O O O O Si O Si Si O O O Si O O Si O O Hf O O O O O Hf O Hf Hf O O O Hf Hf O Hf Hf O O Hf Hf O O O O O O O O O Hf O O Hf Hf O O O O O O O Hf O O O Hf Hf Hf O Hf Hf O O O Hf O O O Hf O O O Hf O Hf O Hf O Al O Po O O Al O O Al O O Al Po O O O O Po O O Po O", "tags": "1110101011001110101010100111111101010000011100000000000110011100111100011122121222121121222221111111221212212122121121211121112222122112211121221111111111111111111111", "positions_angstrom": [[2.643, 5.957, 11.648], [7.649, 8.223, 9.786], [10.082, 2.263, 11.969], [5.884, 2.443, 5.58], [0.874, 1.437, 11.558], [0.564, 1.267, 5.496], [7.211, 1.528, 12.343], [8.22, 1.629, 8.381], [10.165, 3.964, 9.931], [3.72, 5.325, 10.614], [4.979, 0.571, 7.346], [3.121, 4.092, 7.763], [6.441, 9.702, 11.62], [0.377, 8.734, 10.017], [1.435, 5.714, 13.989], [8.508, 2.124, 5.341], [9.079, 8.975, 11.89], [9.2, 8.319, 5.958], [1.375, 7.888, 9.05], [8.0, 7.351, 5.352], [5.8, 0.995, 9.903], [5.835, 0.018, 8.599], [7.573, 8.538, 11.395], [1.862, 1.843, 8.858], [3.276, 1.653, 5.712], [4.323, 7.754, 9.168], [8.435, 2.038, 9.907], [3.2, 4.919, 9.146], [1.047, 7.944, 12.534], [1.288, 6.315, 12.516], [8.239, 3.998, 11.839], [0.92, 6.324, 9.185], [7.012, 6.582, 7.629], [10.258, 5.571, 10.039], [3.934, 6.487, 6.25], [2.846, 8.194, 9.67], [9.583, 1.3, 7.577], [5.411, 6.386, 5.556], [4.66, 1.943, 6.53], [0.157, 7.94, 5.308], [6.974, 6.236, 6.028], [0.789, 10.418, 12.093], [3.231, 1.966, 9.753], [9.189, 3.072, 10.899], [1.915, 0.639, 7.766], [9.534, 1.0, 5.974], [1.792, 3.168, 7.895], [2.84, 7.321, 5.391], [8.152, 7.243, 8.589], [7.395, 0.229, 8.192], [2.162, 9.77, 5.505], [4.149, 7.168, 7.692], [7.429, 4.682, 5.709], [3.195, 5.057, 6.475], [1.643, 8.293, 5.888], [4.625, 1.357, 12.047], [4.769, 6.577, 10.261], [9.048, 9.944, 5.707], [7.467, 2.858, 7.622], [7.047, 7.325, 12.314], [4.216, 3.912, 11.291], [6.069, 0.788, 11.502], [4.41, 3.12, 7.62], [1.981, 0.748, 6.121], [3.614, 2.375, 11.285], [0.765, 1.412, 9.932], [5.277, 9.051, 9.011], [2.197, 2.22, 12.079], [7.337, 3.072, 6.014], [9.196, 7.953, 7.561], [1.437, 8.235, 7.485], [0.187, 8.985, 11.618], [0.421, 9.237, 16.639], [0.278, 0.653, 19.413], [2.179, 0.563, 23.264], [0.427, 6.962, 23.688], [3.958, 3.43, 20.116], [2.183, 9.81, 21.679], [7.691, 0.618, 19.231], [5.68, 9.817, 21.676], [9.178, 0.564, 23.262], [5.68, 7.29, 21.877], [9.21, 9.839, 19.598], [5.679, 0.567, 23.26], [6.174, 8.955, 17.696], [5.474, 3.639, 18.075], [5.679, 2.04, 21.87], [7.151, 2.325, 18.14], [7.431, 8.404, 22.16], [7.43, 4.522, 23.633], [5.679, 5.816, 23.264], [0.431, 3.15, 22.162], [3.931, 4.521, 23.636], [4.375, 7.0, 15.432], [1.658, 5.15, 15.916], [0.635, 2.288, 18.16], [2.463, 8.567, 18.202], [3.695, 5.986, 19.906], [8.722, 4.628, 15.115], [6.012, 8.949, 14.487], [0.43, 4.52, 23.633], [9.18, 7.285, 21.867], [8.076, 10.082, 16.015], [7.433, 6.964, 23.686], [7.332, 8.69, 20.053], [7.43, 3.154, 22.159], [2.18, 7.282, 21.873], [7.323, 3.422, 19.974], [3.928, 8.402, 22.163], [9.052, 4.684, 19.506], [7.43, 9.772, 23.634], [0.428, 9.769, 23.63], [5.516, 1.065, 17.999], [2.18, 2.033, 21.872], [0.444, 3.441, 19.996], [4.219, 8.608, 19.896], [3.928, 6.962, 23.692], [5.519, 4.931, 19.651], [9.181, 2.036, 21.872], [9.175, 3.117, 18.155], [5.335, 6.477, 18.143], [2.001, 4.92, 19.561], [3.929, 3.153, 22.161], [7.327, 7.303, 18.41], [7.556, 7.266, 16.177], [2.185, 10.083, 19.504], [2.179, 5.813, 23.265], [5.679, 4.568, 21.678], [3.929, 1.713, 23.688], [3.931, 9.771, 23.637], [3.91, 2.179, 18.535], [7.429, 1.714, 23.685], [9.177, 9.813, 21.676], [3.934, 0.662, 19.902], [5.735, 10.038, 19.426], [9.181, 4.562, 21.675], [0.43, 1.711, 23.691], [0.549, 8.685, 19.99], [0.62, 7.64, 17.944], [0.247, 5.954, 19.314], [9.179, 5.816, 23.259], [8.408, 5.596, 17.792], [0.431, 8.399, 22.159], [2.182, 4.562, 21.68], [8.839, 6.029, 16.122], [2.308, 6.179, 17.705], [9.9, 10.367, 15.324], [10.036, 1.376, 16.633], [0.012, 5.844, 11.62], [9.248, 3.052, 15.99], [0.044, 6.494, 16.331], [2.305, 1.02, 17.98], [3.737, 7.305, 18.655], [8.86, 6.063, 9.421], [5.841, 5.5, 13.871], [6.824, 8.881, 16.013], [5.274, 5.256, 15.898], [3.506, 4.314, 15.702], [9.142, 8.279, 18.313], [7.467, 2.675, 16.266], [2.299, 3.535, 18.153], [7.545, 3.191, 13.632], [9.141, 2.192, 14.366], [7.314, 5.958, 19.942], [5.224, 7.453, 13.415], [0.478, 3.642, 16.327]]}, "structure_after_r2SCAN": {"cell_angstrom": [10.5, 10.5, 29.0], "elements": "O O O O Si O O Si O Si O Si O O O O O Si Si O O Si Si Si O Si O O O Si O O O Si Si O O O Si O Si O O Si O Si O O Si O O O O O Si O O O O O O Si O Si Si O O O Si O O Si O O Hf O O O O O Hf O Hf Hf O O O Hf Hf O Hf Hf O O Hf Hf O O O O O O O O O Hf O O Hf Hf O O O O O O O Hf O O O Hf Hf Hf O Hf Hf O O O Hf O O O Hf O O O Hf O Hf O Hf O Al O Po O O Al O O Al O O Al Po O O O O Po O O Po O", "tags": "1110101011001110101010100111111101010000011100000000000110011100111100011122121222121121222221111111221212212122121121211121112222122112211121221111111111111111111111", "positions_angstrom": [[2.6, 5.938, 11.628], [7.664, 8.213, 9.792], [10.024, 2.335, 11.973], [5.884, 2.443, 5.58], [0.816, 1.508, 11.544], [0.564, 1.267, 5.496], [7.055, 1.797, 12.256], [8.22, 1.629, 8.381], [10.221, 3.986, 9.929], [3.702, 5.318, 10.613], [4.979, 0.571, 7.346], [3.121, 4.092, 7.763], [6.564, 9.863, 11.54], [0.37, 8.827, 9.967], [1.255, 5.849, 13.92], [8.508, 2.124, 5.341], [9.094, 8.95, 11.9], [9.2, 8.319, 5.958], [1.372, 7.931, 9.049], [8.0, 7.351, 5.352], [5.752, 1.058, 9.848], [5.835, 0.018, 8.599], [7.574, 8.598, 11.384], [1.862, 1.843, 8.858], [3.276, 1.653, 5.712], [4.314, 7.759, 9.164], [8.448, 2.057, 9.897], [3.188, 4.915, 9.147], [1.129, 8.028, 12.41], [1.242, 6.396, 12.438], [8.185, 4.166, 11.641], [0.925, 6.37, 9.191], [7.012, 6.582, 7.629], [10.254, 5.597, 10.006], [3.934, 6.487, 6.25], [2.847, 8.224, 9.672], [9.583, 1.3, 7.577], [5.411, 6.386, 5.556], [4.66, 1.943, 6.53], [0.157, 7.94, 5.308], [6.974, 6.236, 6.028], [0.713, 10.495, 12.091], [3.209, 1.971, 9.759], [9.165, 3.141, 10.862], [1.915, 0.639, 7.766], [9.534, 1.0, 5.974], [1.792, 3.168, 7.895], [2.84, 7.321, 5.391], [8.152, 7.243, 8.589], [7.395, 0.229, 8.192], [2.162, 9.77, 5.505], [4.149, 7.168, 7.692], [7.429, 4.682, 5.709], [3.195, 5.057, 6.475], [1.643, 8.293, 5.888], [4.54, 1.312, 12.008], [4.743, 6.581, 10.265], [9.048, 9.944, 5.707], [7.467, 2.858, 7.622], [6.902, 7.485, 12.332], [4.205, 3.907, 11.297], [6.03, 0.891, 11.448], [4.41, 3.12, 7.62], [1.981, 0.748, 6.121], [3.565, 2.384, 11.288], [0.738, 1.452, 9.922], [5.284, 9.051, 9.031], [2.139, 2.281, 12.073], [7.337, 3.072, 6.014], [9.196, 7.953, 7.561], [1.437, 8.235, 7.485], [0.186, 9.048, 11.572], [-0.057, 9.632, 16.233], [-0.219, 1.143, 19.16], [1.674, 1.068, 22.96], [-0.079, 7.467, 23.384], [3.418, 3.934, 19.793], [1.677, 10.315, 21.376], [7.184, 1.111, 18.934], [5.174, 10.322, 21.373], [8.673, 1.07, 22.958], [5.174, 7.795, 21.573], [8.714, 10.334, 19.302], [5.174, 1.072, 22.957], [5.724, 9.458, 17.35], [5.005, 4.137, 17.814], [5.174, 2.545, 21.567], [6.647, 2.808, 17.859], [6.925, 8.909, 21.856], [6.924, 5.027, 23.33], [5.173, 6.322, 22.961], [-0.075, 3.655, 21.858], [3.425, 5.026, 23.333], [4.009, 7.355, 15.085], [1.296, 5.432, 15.86], [0.117, 2.775, 17.902], [1.974, 9.083, 17.915], [3.226, 6.499, 19.654], [8.243, 5.07, 14.87], [5.515, 9.344, 14.155], [-0.076, 5.025, 23.33], [8.674, 7.79, 21.564], [7.607, 10.543, 15.514], [6.927, 7.469, 23.383], [6.834, 9.186, 19.737], [6.925, 3.659, 21.856], [1.674, 7.788, 21.57], [6.839, 3.92, 19.677], [3.423, 8.907, 21.86], [8.558, 5.203, 19.216], [6.924, 10.277, 23.331], [-0.078, 10.274, 23.327], [5.008, 1.562, 17.692], [1.674, 2.538, 21.569], [-0.058, 3.936, 19.694], [3.742, 9.103, 19.583], [3.422, 7.468, 23.388], [5.036, 5.45, 19.37], [8.675, 2.541, 21.569], [8.653, 3.654, 17.828], [4.855, 6.971, 17.848], [1.525, 5.43, 19.303], [3.423, 3.658, 21.858], [6.856, 7.812, 18.092], [7.118, 7.733, 15.849], [1.674, 10.589, 19.215], [1.673, 6.318, 22.962], [5.173, 5.073, 21.375], [3.423, 2.218, 23.384], [3.425, 10.276, 23.333], [3.404, 2.686, 18.211], [6.923, 2.219, 23.382], [8.671, 10.318, 21.373], [3.433, 1.166, 19.576], [5.232, 10.526, 19.109], [8.675, 5.067, 21.372], [-0.076, 2.216, 23.388], [0.046, 9.183, 19.681], [0.145, 8.141, 17.603], [-0.234, 6.439, 19.019], [8.674, 6.321, 22.956], [7.931, 6.107, 17.496], [-0.075, 8.904, 21.855], [1.676, 5.067, 21.377], [8.416, 6.496, 15.83], [1.892, 6.691, 17.484], [9.46, 10.907, 15.035], [9.424, 1.743, 16.521], [-0.057, 5.948, 11.574], [8.735, 3.512, 15.811], [-0.355, 6.838, 16.082], [1.782, 1.545, 17.693], [3.243, 7.794, 18.371], [8.857, 6.033, 9.364], [5.426, 5.734, 13.636], [6.372, 9.343, 15.66], [4.914, 5.653, 15.678], [3.191, 4.658, 15.619], [8.668, 8.793, 17.994], [6.917, 3.148, 15.961], [1.77, 4.097, 17.814], [7.229, 3.589, 13.369], [8.763, 2.636, 14.207], [6.829, 6.468, 19.638], [4.945, 7.724, 13.149], [0.001, 3.967, 16.064]]}, "run_times": ["melt and quench of 2 cells with the learned potential PET-MAD, 64 runs (166 atoms): 2,505 to 5,119 s each on 4 vCPUs (AMD EPYC, Intel Xeon).", "r²SCAN relaxation, 127 runs (166 atoms): 404 to 3,787 s each on 16 vCPUs (AMD EPYC, Intel Xeon).", "HSE06 single point, 4 runs (166 atoms): 652 to 1,815 s each on 16 vCPUs (AMD EPYC, Intel Xeon)."]}